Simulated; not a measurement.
{"reaction": "SnCl2(NHMe2) → SnCl2 + HNMe2", "what": "Loss of NHMe2 from dichloro(dimethylamine)tin as a neutral molecule, in the gas", "ligands": {"NHMe2": "dimethylamine"}, "about": "Each species is calculated as one uncharged molecule in vacuum, in its lowest form found, whatever its form in a real solid, liquid or vapour. Molecules are chosen to fill series, and some have never been made.", "series": ["Loss of NHMe2 from MCl2(NHMe2) as a neutral molecule, in the gas", "Loss of L from SnCl2L as a neutral molecule, in the gas"], "method": {"program": "The DFT code, in Gaussian basis sets, with all electrons and scalar relativity (X2C).", "structures": "Shapes, conformers and spins were searched with the learned potential OrbMol-v2. The lowest few of each spin were then relaxed in PBE0-D3(BJ), which also gave the harmonic vibrations. That used x2c-TZVPPall on C and H, and the energies' basis on other atoms.", "energies": "Single points on those structures, each with a search for lower electronic states, in x2c-TZVPPall (quadruple zeta from K on) with added diffuse functions, and with no counterpoise correction. Open shells are unrestricted, and so is a singlet where that lowers it. Each species has the spin that is lowest in ωB97M-V, which is the main method. ωB97M(2) is a double hybrid.", "CCSD(T)": "On restricted Hartree–Fock orbitals, in x2c-TZVPPall, plus MP2's change on going to x2c-QZVPPall with added diffuse functions. Hf to Hg instead have cc-pwCVTZ-PP and cc-pwCVQZ-PP, with core potentials. The valence is correlated, with any shells just under it, and the rest is frozen. It isn't extrapolated to a complete basis.", "thermal_terms": "An ideal gas at 1 bar, of rigid rotors with PBE0-D3(BJ)'s unscaled harmonic vibrations. The entropy of modes under about 100 cm⁻¹ is damped by Grimme's formula. Only one conformer counts, so entropies and free energies of floppy molecules are rough. All the methods share these terms, and the spin–orbit shift.", "charges_and_bond_orders": "Intrinsic charges and spin populations come from the DFT code's own form of intrinsic atomic orbitals, and bond orders are Wiberg–Mayer indices in similar orbitals.", "spin_orbit_coupling": "Its shift is that of self-consistent two-component PBE0, in a triple-zeta basis with spin–orbit core potentials on heavy atoms. A light degenerate radical has its first-order lowering instead, and a free F, Cl or Br atom has its hydride's shift plus that lowering (an atom's from the DFT code's built-in PBE atom)."}, "check_against_measurements": "This reaction counts as unchecked, as the check had too few cases like it. On 25 measured binding enthalpies of neutral ligands (mostly CO on transition metals, and amines and ethers on group 13), ωB97M-V is off by a mean of 13 kJ/mol (12%), and misses the marks that were set beforehand.", "check_of_the_search": "Of 139 random reactions that were searched again, with 2.5 times the effort and other random starts, 0 of 263 species and 2 of 32 saddles came out over 4 kJ/mol lower. The largest fall in a barrier was 41 kJ/mol (13%). The reaction enthalpies moved by a mean of 0.1 kJ/mol (0.04%). That leaves out 1 whose repeat hadn't ended.", "products_less_reactants": {"enthalpy_at_298_K_kJ_per_mol": {"ωB97M-V": 112.4, "PBE0-D3(BJ)": 111.8, "r²SCAN-D4": 113.7, "ωB97M(2)": 114.5, "CCSD(T)": 113.7}, "agreement": "The 5 values agree on its sign. They span 3 kJ/mol, or 2% of ωB97M-V's.", "its_parts_kJ_per_mol": {"ωB97M-V electronic energy": 121.4, "spin–orbit shift": -0.3, "PBE0-D3(BJ) zero-point energy": -8.5, "heating to 298 K": -0.2}, "PBE0-D3(BJ)_entropy_at_298_K_J_per_mol_K": 164, "ωB97M-V_Gibbs_energy_at_1_bar_kJ_per_mol": {"298 K": 64, "500 K": 29, "700 K": -5}, "D3(BJ)_dispersion's_part_of_PBE0's_value_kJ_per_mol": 16.2}, "the_broken_bond_in_PBE0-D3(BJ)": {"ligand": "NHMe2", "distances_Å": {"Sn–N": 2.36}, "bond_order": 0.44, "relaxed_force_constant_N_per_m": 83, "ligand's_intrinsic_charge_e": 0.24, "ligand's_Bader_charge_e": 0.13, "electronic_energy_to_part_the_unrelaxed_fragments_kJ_per_mol": 127, "their_relaxation_afterwards_kJ_per_mol": {"the rest": -4, "the ligand": -2}}, "ceilings_on_the_rate": {"method": "A rough ceiling, as no path was searched: the equilibrium constant, times the rate at which the two products would rejoin if every collision of hard spheres 5 Å across did so, and at most kT/h. A barrier to rejoining, a change of spin or the need to line up makes the real rate lower, perhaps by powers of ten. It's the forward rate alone, in the high-pressure limit, so a small molecule at a reactor's pressure can be far slower, and a surface far faster. The rates aren't checked against measurements, and an error of 10 kJ/mol changes one 8-fold at 300 °C. The methods share their entropies, whose error can be tenfold too, and isn't in the spread.", "200 °C": {"log10_of_the_rate_per_s": {"ωB97M-V": 6.1, "PBE0-D3(BJ)": 6.2, "r²SCAN-D4": 6.0, "ωB97M(2)": 5.9, "CCSD(T)": 6.0}, "spread_across_methods_in_powers_of_ten": 0.3, "in_ωB97M-V": {"set_by": "the products' parting", "ΔH_kJ_per_mol": 110, "log10_of_the_prefactor_of_exp(−ΔH/RT)_per_s": 18.3}}, "300 °C": {"log10_of_the_rate_per_s": {"ωB97M-V": 8.3, "PBE0-D3(BJ)": 8.3, "r²SCAN-D4": 8.1, "ωB97M(2)": 8.1, "CCSD(T)": 8.1}, "spread_across_methods_in_powers_of_ten": 0.2, "in_ωB97M-V": {"set_by": "the products' parting", "ΔH_kJ_per_mol": 109, "log10_of_the_prefactor_of_exp(−ΔH/RT)_per_s": 18.2}}, "400 °C": {"log10_of_the_rate_per_s": {"ωB97M-V": 9.8, "PBE0-D3(BJ)": 9.8, "r²SCAN-D4": 9.7, "ωB97M(2)": 9.6, "CCSD(T)": 9.7}, "spread_across_methods_in_powers_of_ten": 0.2, "in_ωB97M-V": {"set_by": "the products' parting", "ΔH_kJ_per_mol": 107, "log10_of_the_prefactor_of_exp(−ΔH/RT)_per_s": 18.1}}}, "species": [{"species": "SnCl2(NHMe2)", "name": "dichloro(dimethylamine)tin", "formula": "C2H7Cl2NSn", "spin": "singlet", "starts_relaxed": {"by the learned potential": 40, "by DFT, until clearly higher": 2}, "in_PBE0-D3(BJ)": {"bonds_to_the_centre": [{"ligand": "Cl", "count": 2, "distances_Å": {"Sn–Cl": 2.421}, "bond_order": 0.79, "relaxed_force_constant_N_per_m": 149, "ligand's_intrinsic_charge_e": -0.47}, {"ligand": "NHMe2", "count": 1, "distances_Å": {"Sn–N": 2.36}, "bond_order": 0.44, "relaxed_force_constant_N_per_m": 83, "ligand's_intrinsic_charge_e": 0.24}], "angles_degrees": {"Cl–Sn–Cl": [97], "Cl–Sn–N": [84, 85]}, "centre's_charge_e": {"intrinsic": 0.69, "Bader": 1.19}, "dipole_moment_D": 5.95, "highest_filled_level_eV": -7.05, "orbital_gap_eV": 5.85, "zero_point_energy_kJ_per_mol": 256.4, "entropy_at_298_K_J_per_mol_K": 413, "strongest_harmonic_infrared_bands_[cm⁻¹,km/mol]": [[304, 81], [319, 42], [933, 75], [1006, 43], [3043, 76]], "atoms_Å": "Sn 0.000 0.000 0.000; Cl 0.238 -1.388 1.969; Cl -1.413 -1.515 -1.252; C 1.918 -1.184 -2.304; N 1.773 -1.302 -0.854; C 3.030 -1.086 -0.140; H 2.681 -1.869 -2.685; H 0.963 -1.403 -2.779; H 2.214 -0.164 -2.553; H 1.408 -2.223 -0.625; H 2.867 -1.236 0.926; H 3.366 -0.062 -0.309; H 3.809 -1.769 -0.490"}}, {"species": "SnCl2", "name": "tin dichloride", "formula": "Cl2Sn", "spin": "singlet", "spins_tried": ["singlet", "triplet"], "starts_relaxed": {"by the learned potential": 14, "by DFT, until clearly higher": 6}, "in_PBE0-D3(BJ)": {"bonds_to_the_centre": [{"ligand": "Cl", "count": 2, "distances_Å": {"Sn–Cl": 2.364}, "bond_order": 0.95, "relaxed_force_constant_N_per_m": 193, "ligand's_intrinsic_charge_e": -0.39}], "angles_degrees": {"Cl–Sn–Cl": [98]}, "centre's_charge_e": {"intrinsic": 0.79, "Bader": 1.21}, "dipole_moment_D": 3.18, "highest_filled_level_eV": -8.05, "orbital_gap_eV": 4.89, "zero_point_energy_kJ_per_mol": 4.9, "entropy_at_298_K_J_per_mol_K": 305, "strongest_harmonic_infrared_bands_[cm⁻¹,km/mol]": [[120, 3], [339, 99], [357, 48]], "atoms_Å": "Sn 0.000 0.000 0.000; Cl -2.146 -0.925 0.359; Cl 0.854 -1.678 -1.430"}}, {"species": "HNMe2", "name": "dimethylamine", "formula": "C2H7N", "smiles": "CNC", "spin": "singlet"}], "run_times": ["search over shapes, conformers and spins, with the learned potential OrbMol-v2, 3 runs (3 to 13 atoms): 10 to 94 s each on 4 vCPUs (AMD EPYC, Intel Xeon).", "PBE0-D3(BJ) relaxations and vibrations, in the DFT code (13 atoms): 219 s on 8 vCPUs (AMD EPYC).", "single points in four functionals, with PBE0's charges and bond orders, in the DFT code (13 atoms): 118 s on 8 vCPUs (AMD EPYC).", "PBE0-D3(BJ) relaxations and vibrations, in the DFT code, 2 runs (3 to 10 atoms): 17 to 92 s each on 4 vCPUs (AMD EPYC).", "single points in four functionals, with PBE0's charges and bond orders, in the DFT code, 2 runs (3 to 10 atoms): 16 to 28 s each on 4 vCPUs (AMD EPYC).", "PBE0 single points without and with spin–orbit coupling, in the DFT code, 3 runs (3 to 13 atoms): 3 to 15 s each on 4 vCPUs (AMD EPYC).", "CCSD(T) in a triple-zeta basis, and MP2 in a quadruple-zeta one, in the DFT code (13 atoms): 107 s on 16 vCPUs (AMD EPYC).", "CCSD(T) in a triple-zeta basis, and MP2 in a quadruple-zeta one, in the DFT code, 2 runs (3 to 10 atoms): 8 to 11 s each on 8 vCPUs (AMD EPYC).", "PBE0-D3(BJ) single points of the two unrelaxed fragments, in the DFT code (3 atoms): 11 s on 4 vCPUs (AMD EPYC)."]}